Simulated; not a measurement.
{"formula": "K3OCl", "space_group": "Pnma", "property": "refractive index and optical absorption", "method": {"name": "r²SCAN+rVV10 by independent particles, moved to HSE06's gap, without excitons, local fields, phonons or spin–orbit coupling", "program": "dft", "known_error": "In our tests on 54 crystals with direct gaps over 1.2 eV, it missed the refractive index measured below the gap by 3% on average, while Abbe numbers were about a quarter too high, and absorption near the edge was often only half the measured."}, "notes": ["The onsets share the error of HSE06's gap. In our tests on 150 semiconductors to which it gave 1 to 4 eV, HSE06 missed the measured gap by 0.3 eV on average, and was up to about 1 eV too narrow in ionic ones.", "The remaining notes are on the crystal's structure and ground state.", "The gap in r²SCAN+rVV10 is typically 20 to 30% too narrow, by our tests."], "caution": "The crystal's structure or ground state is in some doubt; see the notes after the results.", "values": {"refractive_index_at_long_wavelengths": 1.61, "electronic_permittivity": 2.58, "refractive_index_at_589_nm": 1.67, "refractive_index_at_589_nm_by_polarisation": {"along a": 1.67, "along b": 1.66, "along c": 1.66}, "birefringence_at_long_wavelengths": 0.003, "birefringence_at_589_nm": 0.004, "abbe_number": null, "onset_of_direct_absorption_at_1_per_μm_eV": 2.46, "onset_above_band_gap_eV": 0.05, "onset_of_direct_absorption_at_10_per_μm_eV": 5.06, "direct_absorption_at_589_nm_per_μm": 0, "efficiency_of_an_ideal_solar_cell_0.5_μm_thick_by_direct_absorption_percent": 12.5}, "structure": {"cell": {"a": 7.265, "b": 10.146, "c": 7.09}, "sites": [["K", "4c", 0.022, 0.25, 0.0721], ["K", "8d", 0.2082, 0.0383, 0.7069], ["O", "4a", 0, 0, 0], ["Cl", "4c", 0.4532, 0.25, 0.9876]], "relaxed_in": "r²SCAN+rVV10", "starting_structure": "a calculated one from the Materials Project"}, "ground_state": {"method": "r²SCAN+rVV10", "program": "dft", "energy_above_hull_meV_per_atom": 23, "magnetic_order": "none"}, "notes_on_the_results": {"notes": ["Every transition is moved up by 0.94 eV, which makes the least direct gap 2.42 eV, as in HSE06. That is also its band gap.", "The transition across r²SCAN+rVV10's least direct gap, at Γ, is weak: its Kane energy 2|p|²/m is 0.46 eV, as a mean over polarisations (0.00 along a, 0.73 along b and 0.65 along c). That is summed over the 2 transitions within about 0.03 eV of the lowest. No transition at that point up to 3.0 eV higher has a mean Kane energy of 1 eV.", "The polarisations' onsets lie close together: their spread, from where one reaches 1 per μm to where all do, is 0.03 eV.", "Up to 9 eV, the mean ε₂, smoothed, has peaks of 0.85 at 5.3 eV and 1.4 at 7.3 eV.", "The mean index rises by 0.0852 from 656 to 486 nm, for an Abbe number of 7.8, which doesn't count, since the crystal absorbs at or near those wavelengths.", "Sunlight (AM1.5G) offers 7.3 mA/cm² above the band gap of 2.42 eV, of which a film 500 nm thick on a mirror, with no reflection at its front, absorbs 6.4. With only the radiative loss of a perfect absorber with that gap, a film's efficiency would be 12.5%.", "The remaining notes are on the crystal's structure and ground state.", "Only estimates put some other structures of this formula higher, so one may still be lower. They rest on stored DFT results in the DFT code's r²SCAN, shifted by a fit to the scale of the DFT code's r²SCAN+rVV10. Only the shift depends on structures that a learned potential relaxed."]}, "run_times": {"this_property": ["HSE06 single point with band energies (20 atoms, 36 k-points, bands at 6 k-points): 33 s on 32 vCPUs (AMD EPYC).", "r²SCAN+rVV10 single point with independent-particle optics, 2 runs (20 atoms, 36 k-points): 34 s (1 k-point for the optics, 31 empty bands) and 7.8 min (94 empty bands) on 4 vCPUs (AMD EPYC).", "Together these used 51 vCPU-minutes."]}}